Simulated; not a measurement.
{"property": "capture of carriers at a defect's level", "host": "zinc-blende GaAs", "formula": "GaAs", "space_group": "F-43m", "defect": "an interstitial Ir", "symbol": "Ir_i", "level": "(+1/0)", "series": ["Capture at the levels of Ir_i in zinc-blende GaAs", "Capture at the (+1/0) level of Ir_i in zinc-blende GaAs, alone and with a neighbouring defect", "Capture at the (+1/0) level of interstitials in zinc-blende GaAs", "Capture at the (+1/0) level of interstitial Ir, in several hosts"], "method": "Every value is calculated by DFT, and not measured, in our plane-wave PAW DFT code. Each is under its method's name: the screened hybrid HSE06; DD-r²SCAN, which is r²SCAN with a share of 1/ε∞ = 0.086 of unscreened exact exchange; the middle-range hybrid HISS; or plain r²SCAN, whose gap is too narrow. The cell has 216 sites, on r²SCAN's lattice, with one mean-value k-point and smooth cutoffs centred on 330 eV (HSE06 and HISS) and 570 eV (DD-r²SCAN and r²SCAN). The defect's runs and the band edges take large frozen cores for As. Each charge's start came from a search of many sites, shapes and spins in r²SCAN and HSE06. HSE06 relaxed those starts. To find two states that a downhill path joins, one charge's structure is then given the other charge and relaxed. Each method relaxed both states at those spins, and followed each along the line through the minima, with closed shells kept unpolarised. Lower electronic states were searched for at both minima's structures, and not at the other points. The points take a looser SCF tolerance than the default, which moved a test's energy by under 0.2 meV. Where the carrier leaves its orbital on the defect, the difference of the two curves is extended as a straight line. Levels have Kumagai and Oba's correction (Phys. Rev. B 89, 195205), and count from that method's own band edges. The ions beyond the cell are added, as a second vibration that a point charge displaces, to the relaxation energies, Huang–Rhys factors, light, barriers and cross-sections. Cross-sections follow Alkauskas, Yan and Van de Walle (Phys. Rev. B 90, 075202), on each method's anharmonic curves. All take HSE06's electron–phonon coupling with the bands within 26 meV of the edge, uncorrected for the cell's charge, and a point charge's Sommerfeld factor at HSE06's harmonic mean mass. That analysis is by our own code. There is no spin–orbit coupling, dispersion term, vibrational entropy or narrowing of the gap by vibrations.", "lab_check": {"result": "This kind missed most of the marks that were set before it was compared with measurements. Only its levels passed. The figures are HSE06's, mostly for Si, Ge and GaN, and no gate oxide or silicon nitride was checked.", "levels": "Passed in HSE06 and DD-r²SCAN, and missed in the other two. 55 of 57 were found, and missed by 0.13 eV on average (10% of the gap), and by up to 0.67. DD-r²SCAN's missed by 0.13, HISS's by 0.18 and r²SCAN's by 0.28. Differences within a host missed by 0.14 eV, which is 90% of their mean size, though those over 0.2 eV had the right sign in 93% of pairs. The only three in oxides (Ga₂O₃ and ZnO) were all about 0.4 eV too shallow (34 to 71% of their depth). HSE06's gaps of GaN and AlN are 8% too narrow, and the other hybrids' 5 to 16% too wide. Oxides' gaps may be further off.", "relaxation_energies": "Missed. 20 were too large by 0.17 eV on average (53% of the measured mean), as an offset and not a factor, and the other hybrids' were larger still. In GaN about 0.07 eV of that comes from how the measured ones are defined. Changes within a host were good to 28%, and those over 0.1 eV had the right sign in 96% of pairs. Ten phonon energies were 37% too low, largely as they leave out the ions beyond the cell.", "light": "Missed. All 16 energies were too low, by 0.45 eV on average (17%; DD-r²SCAN's missed by 12% and HISS's by 11%) and by up to 1.3 in ZnO, though changes over 0.2 eV within a host all had the right sign. Ten widths in GaN were within 11% on average, but their order was unreliable.", "cross_sections": "Missed badly. 30 of 44 got a value. The 16 that release under three times their relaxation energy were off by a median factor of 10, and by up to 10⁵. The other 14 were off by a median factor of about 6,000, and by up to 10¹⁰ or more, nearly all too low, as were all 7 at attractive centres.", "barriers": "Missed. The cross-sections' own had a value for only 11, which missed by 0.02 eV on average, or as much as their size. Of the 16 classical barriers on the curves, 8 were under 0.1 eV, and the rest were 0.12 to 2.3 eV. So a high barrier or a small cross-section here doesn't show that the real capture is slow."}, "known_error": "A random sample, of 69 levels of 25 defects, was repeated in HSE06 in a cell about twice as large, at one k-point. In gaps over 2 eV the levels moved by 0.3% of the gap on average, the relaxation energies by 1.5% of their mean and the barriers by 5% of theirs. In narrower gaps those were 1.3%, 7% and 27%, the last mostly in a few cases. Cross-sections typically moved under twofold, but at worst by over 10⁵ (in Ge). By the later, fuller set of those repeats, about one in nine distances between the minima, and one in seven Huang–Rhys factors, moved by 10% or more. Searching 26 crossings in all coordinates changed their barriers by about 20% of their mean, and lowered 5 by over 0.1 eV. In a small cell, VASP's HSE06 repeated 172 sums of the two relaxation energies to 0.3% of their mean in the wider gaps, and to 0.5% in the narrower. In one more it ended in another electronic state, and was 55% higher. A barrier that rests on an extended curve is rough. Searching 47 defects again, with three times the random moves, found a state that was over 0.1 eV lower at 5 of their 154 stable charges (3%), all in oxides.", "definitions": "Q is the mass-weighted distance along the straight line from the higher charge's minimum (x = 0) to the lower's (x = 1). A charge's relaxation energy is its energy at the other's structure above its own minimum. Its phonon energy is from the cell's curvature along Q about that minimum, and its Huang–Rhys factor counts the phonons in its relaxation. A barrier on the curves is the least classical energy at which the two states meet, with the carrier at its band's edge. Tunnelling or a crossing off the line can make a real activation energy far lower, and a repulsive centre's field adds to it. Marcus's is (released − λ)²/4λ, for the mean relaxation energy λ, where the two are within twofold. A capture is inverted if it releases more than the final charge's relaxation energy. Light's energies are vertical ones, between the level and that band's edge. They're given where they lie in the gap and both charges keep the carrier on the defect, and don't show that it glows. A width is at half height, for a Gaussian. It takes one vibration along the line for all those in the cell, and so is narrower than they would give wherever soft and stiff ones both take part. A cross-section is for direct capture by many phonons alone, into one final structure, and is the coefficient over √(3kT/m), with the density-of-states mass. It leaves out capture through excited or hydrogen-like states, other vibrations, Auger capture and light, so a real one can be far larger. The carrier is taken to be in its band, though many oxides trap holes by themselves. A host's atom between the sites, with an empty site beside it, has sometimes just swung aside by about 1 Å, with its bonds whole. A small v is a vacancy.", "notes_with_values_in_HSE06_unless_they_name_another_method": ["Some of these results are doubtful; see the notes after them."], "band_gap_eV": {"HSE06": 1.35, "DD-r²SCAN": 1.35, "HISS": 1.72, "r²SCAN": 0.96}, "level_above_valence_band_eV": {"HSE06": 0.39, "DD-r²SCAN": 0.37, "HISS": 0.52, "r²SCAN": 0.21}, "distance_between_the_minima_u½Å": {"HSE06": 4.99, "DD-r²SCAN": 5.31, "HISS": 5.49, "r²SCAN": 5.17}, "longest_move_of_an_atom_Å": {"HSE06": 0.29, "DD-r²SCAN": 0.32, "HISS": 0.33, "r²SCAN": 0.3}, "part_of_each_relaxation_energy_from_ions_beyond_the_cell_eV": 0.01, "states": [{"charge": 1, "net_spin_μB": 2, "structure_in_HSE06": "One Ir lies between the sites, with 3 As at 2.44 Å and 3 Ga at 2.52 to 2.53 Å.", "relaxation_is_a_rough_one_from_an_extended_curve_in": "r²SCAN", "relaxation_energy_eV": {"HSE06": 0.3, "DD-r²SCAN": 0.29, "HISS": 0.35, "r²SCAN": 0.26}, "phonon_energy_meV": {"HSE06": 9, "DD-r²SCAN": 9, "HISS": 9, "r²SCAN": 9}, "Huang_Rhys_factor": {"HSE06": 31.0, "DD-r²SCAN": 32.0, "HISS": 40.0, "r²SCAN": 28.0}}, {"charge": 0, "net_spin_μB": 1, "structure_in_HSE06": "One Ir lies between the sites, with 3 As at 2.31 to 2.58 Å and 3 Ga at 2.41 to 2.72 Å.", "relaxation_energy_eV": {"HSE06": 0.24, "DD-r²SCAN": 0.25, "HISS": 0.29, "r²SCAN": 0.22}, "phonon_energy_meV": {"HSE06": 12, "DD-r²SCAN": 11, "HISS": 12, "r²SCAN": 11}, "Huang_Rhys_factor": {"HSE06": 19.0, "DD-r²SCAN": 21.0, "HISS": 23.0, "r²SCAN": 19.0}}], "electron_capture": {"reaction": "Ir_i(+1) + e⁻ → Ir_i(0)", "centre": "attractive", "energy_released_eV": {"HSE06": 0.96, "DD-r²SCAN": 0.98, "HISS": 1.2, "r²SCAN": 0.75}, "barrier_on_the_curves_eV": {"HSE06": "not found, as the level stops moving", "DD-r²SCAN": "not found, as the level stops moving", "HISS": "not found, as the level stops moving", "r²SCAN": "not found, as the level stops moving"}, "Marcus's_barrier_eV": {"HSE06": 0.45, "DD-r²SCAN": 0.47, "HISS": 0.59, "r²SCAN": 0.28}, "emitted_light_eV": {"HSE06": 0.73, "DD-r²SCAN": 0.73, "HISS": 0.9, "r²SCAN": 0.54}, "its_width_at_0_K_eV": {"HSE06": 0.08, "DD-r²SCAN": 0.08, "HISS": 0.08, "r²SCAN": 0.08}, "absorbed_light_that_frees_the_carrier_eV": {"HSE06": 1.26, "DD-r²SCAN": 1.27, "HISS": 1.55}, "no_cross_section": "The curves give none."}, "hole_capture": {"reaction": "Ir_i(0) + h⁺ → Ir_i(+1)", "centre": "neutral", "energy_released_eV": {"HSE06": 0.39, "DD-r²SCAN": 0.37, "HISS": 0.52, "r²SCAN": 0.21}, "barrier_rests_on_an_extended_curve_in": "HSE06, DD-r²SCAN, HISS and r²SCAN", "barrier_on_the_curves_eV": {"HSE06": 0.01, "DD-r²SCAN": 0.01, "HISS": 0.03, "r²SCAN": 0.0}, "Marcus's_barrier_eV": {"HSE06": 0.01, "DD-r²SCAN": 0.01, "HISS": 0.03, "r²SCAN": 0.0}, "emitted_light_eV": {"HSE06": 0.09, "DD-r²SCAN": 0.08, "HISS": 0.17}, "absorbed_light_that_frees_the_carrier_eV": {"HSE06": 0.62, "DD-r²SCAN": 0.62, "HISS": 0.81, "r²SCAN": 0.42}, "direct_multiphonon_cross_section_at_300_K_cm²": {"HSE06": 7.6e-15, "DD-r²SCAN": 9.7e-15, "HISS": 4.9e-15, "r²SCAN": 7e-15}, "its_range_among_the_hybrids_in_decades": 0.3, "in_HSE06": {"coupling_eV_per_u½Å": 0.0056, "coupling_taken_at": "Ir_i(+1)", "Sommerfeld_factor_at_300_K": 1.0, "coefficient_at_300_K_cm³_per_s": 1.2e-07, "cross_section_cm²": {"150 K": 1.1e-14, "450 K": 5.7e-15}, "its_activation_energy_near_300_K_eV": -0.02}}, "agreement_between_methods": {"the_level_lies": {"in the gap's lower half": "HSE06, DD-r²SCAN, HISS and r²SCAN"}, "the_electron's_capture_is": {"inverted": "HSE06, DD-r²SCAN, HISS and r²SCAN"}, "the_hole's_capture_is": {"inverted": "HSE06, DD-r²SCAN and HISS", "not inverted": "r²SCAN"}, "range_of_λ_among_the_hybrids_as_percent_of_its_mean": 19}, "atoms_in_HSE06": {"orbital_that_takes_the_carrier": "By Löwdin's projections at x = 0.5 and one k-point, which can make like atoms differ, it has 29% on Ir1 (mostly d), 16% on As1 (mostly p), 15% on As2 (mostly p), 6% on Ga2 (mostly p) and 6% on Ga1 (mostly p), and 6% on the half of the atoms that is furthest from the defect.", "bonds_and_near_distances_that_change_most_Å_from_+1_to_0": ["Ga1–As3 2.634 → 2.832", "Ga3–Ir1 2.530 → 2.723", "Ga2–As3 2.633 → 2.822", "As2–Ir1 2.441 → 2.584", "As1–Ir1 2.441 → 2.581", "As3–Ir1 2.442 → 2.307"], "columns": "atom | place at x = 0, in Å from the defect's middle | move to x = 1, in Å | moments at x = 0 and 1, in μB | Bader charges likewise", "nearest_atoms": ["Ir1 | 0.00 0.00 0.00 | 0.16 -0.19 0.15 | 0.64 0.34 | -0.61 -0.70", "As1 | 0.84 0.85 -2.13 | -0.02 0.06 0.05 | 0.23 0.02 | -0.62 -0.76", "As2 | -2.13 0.85 0.84 | 0.05 0.06 -0.02 | 0.23 0.02 | -0.62 -0.76", "As3 | 0.84 -2.13 0.84 | 0.02 -0.14 0.03 | 0.23 0.34 | -0.61 -0.47", "Ga1 | 2.41 -0.52 -0.52 | 0.01 0.07 -0.10 | 0.07 0.02 | 0.80 0.81", "Ga2 | -0.52 -0.52 2.42 | -0.10 0.07 0.01 | 0.07 0.02 | 0.80 0.81", "Ga3 | -0.52 2.42 -0.52 | -0.03 -0.08 -0.03 | 0.06 0.03 | 0.80 0.82"]}, "curves_in_HSE06": {"columns": "x | Q in u½Å | the cell's energy in eV above its own minimum, of Ir_i(+1) | of Ir_i(0). Brackets mark a point that the curve leaves out, as one charge's electrons are changing their state there or before it, and a dash one that wasn't obtained.", "points": ["-2.41 | -12.00 | 2.597 | (2.613)", "-1.86 | -9.30 | 1.423 | 1.512", "-1.36 | -6.80 | 0.674 | 0.851", "-0.74 | -3.67 | 0.161 | 0.434", "0.00 | 0.00 | 0.000 | 0.222", "0.25 | 1.25 | 0.016 | 0.150", "0.50 | 2.49 | 0.066 | 0.079", "0.75 | 3.74 | 0.154 | 0.023", "1.00 | 4.99 | 0.284 | 0.000", "1.64 | 8.18 | (0.624) | 0.201", "2.09 | 10.40 | – | 0.616", "2.61 | 12.99 | – | 1.392", "3.18 | 15.87 | – | 2.566"]}, "host_crystal": {"primitive_cell_Å": ["2.8340 -2.8341 0.0000", "-2.8340 0.0000 -2.8340", "2.8340 2.8341 0.0000"], "supercell_matrix": [[3, 6, 3], [3, 0, 3], [3, 0, -3]], "nearest_image_Å": 17, "means_over_directions_in_r²SCAN": {"optical_permittivity": 11.67, "static_permittivity": 13.6, "mean_longitudinal_optical_phonon_meV": 36}, "masses_of_one_band_and_valley_in_HSE06": {"electron": {"density_of_states": 0.061, "harmonic_mean": 0.061}, "hole": {"density_of_states": 0.58, "harmonic_mean": 0.13}}}, "notes_on_the_results": {"notes_with_values_in_HSE06_unless_they_name_another_method": ["This Ir_i(+1) lies 0.06 eV above the lowest that was found at that charge, though at one k-point that may only reflect how it's turned. The level between the two charges' lowest states is at 0.45 eV from the valence band's edge.", "In the search for starts Ir_i(+1) had another spin within 0.1 eV, so its spin is undecided.", "When the lowest Ir_i(+1) was given an electron, it relaxed to a state 0.29 eV above the lowest Ir_i(0).", "In HSE06, DD-r²SCAN, HISS and r²SCAN the level stops moving along the line before it reaches the conduction band. An excited state, which an extended curve may follow, or other motions could still take it there, so this doesn't show that electrons are captured slowly.", "In this host bonds that should be equal can come out slightly unequal. "]}, "run_times": ["HSE06 relaxation and search for lower electronic states in our DFT code, 4 runs (217 atoms): 42 to 66 s each on one H100.", "HSE06 in our DFT code: both charges' relaxations, the points of both curves, and the searches for lower electronic states (217 atoms): 408 s on one H100.", "HSE06 relaxation of the perfect supercell, and band edges in the primitive cell, in our DFT code (216 atoms): 11 s on one H200.", "HSE06 electron–phonon couplings with the band edges in our DFT code (217 atoms): 288 s on one H100.", "DD-r²SCAN in our DFT code: both charges' relaxations, the points of both curves, and the searches for lower electronic states (217 atoms): 832 s on one H100.", "DD-r²SCAN relaxation of the perfect supercell, and band edges in the primitive cell, in our DFT code (216 atoms): 19 s on one H200.", "HISS in our DFT code: both charges' relaxations, the points of both curves, and the searches for lower electronic states (217 atoms): 639 s on one H100.", "HISS relaxation of the perfect supercell, and band edges in the primitive cell, in our DFT code (216 atoms): 22 s on one H200.", "r²SCAN in our DFT code: both charges' relaxations, the points of both curves, and the searches for lower electronic states (217 atoms): 2,754 s on 32 vCPUs (AMD EPYC).", "r²SCAN relaxation of the perfect supercell, and band edges in the primitive cell, in our DFT code (216 atoms): 72 s on 32 vCPUs (AMD EPYC)."]}